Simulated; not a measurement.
{"film": "amorphous HfSiO₄", "guest": "Mg", "method": "Plane-wave PAW DFT in our DFT code, at Γ, in fixed periodic cells with one added atom of the guest. Many starts were proposed by a learned potential, and r²SCAN found every structure here, with a cutoff of 330 eV, coarse grids and a held total spin. Energies are single points at those structures, with a free spin and the program's search for lower electronic states, in r²SCAN, r²SCAN+rVV10 and PBEsol at 570 eV, and in HSE06 and DD-PBE0 at 510 eV. (The cutoffs are smooth, and the program's warnings quote their upper ends, 10% higher.) Another method may prefer another site, spin or path than r²SCAN's. DD-PBE0 is PBE0 with 1/ε∞ of exact exchange, here 0.33. A full shell with a wide gap was tested for a magnetic state only in r²SCAN. There is no spin–orbit coupling, and no thermal or zero-point term. A cell's highest filled and lowest empty Kohn–Sham levels are given where they lie at the guest, shifted for its images, which can put them outside the gap.", "cells": "The film is modelled by 6 periodic cells, with no surface, which were chosen from 8 for a low energy, a wide gap and few dangling bonds. First the learned potential PET-MAD-S 1.6 quenched them from the melt at a median rate of about 70 K/ps, with springs to keep hot anions from pairing. r²SCAN, in an earlier build of our DFT code, then aged each by keeping whichever of over 100 local disturbances lowered it, and r²SCAN+rVV10 relaxed it to zero stress. This record uses 3 of them.", "check_against_measurements": "We found no measured energy of solution or charge level to check these against. Ten ions' bonds in silica, two silicate glasses and As₂Se₃ were a mean of 3.7% from those in X-ray absorption, and mostly too long, which missed our mark of 3%. The measured ions have compensating charges nearby, which these lack, and six are in a glass of another composition.", "known_errors": "Cells scatter by a median 0.14 eV, and in 10 trials another seed's first search moved the stablest energy by a mean of 0.15 eV (each about 6% of a typical one), and at worst by 0.65 eV. In cells four times as large, 9 energies at charge +1 moved by a mean of 0.02 eV (about 1%), 16 at +2 by 0.10 eV (2%), and 10 at higher charges by 0.25 eV (5%), and at worst by 0.53 eV. About a tenth of charged sites have a potential that is centred away from the guest, and can be further off. VASP's r²SCAN, at the same structures, differed from 21 energies of solution by a mean of 0.04 eV (1.5%). A search twice as hard found a site over 0.1 eV lower for 16 of 81 charges, and ended that much higher for 3. Real films have rarer and deeper sites, and other defects, than a few small cells do, and their density may differ.", "film_alone": {"atoms_in_a_cell": {"Hf": 18, "O": 72, "Si": 18}, "density_g_per_cm3": 5.52, "r²SCAN_permittivity_at_Γ_as_a_median_of_three_cells": {"static": 8.7, "optical": 3.03}, "gap_at_Γ_eV": {"r²SCAN": 4.81, "r²SCAN+rVV10": 4.77, "PBEsol": 4.25, "HSE06": 5.96, "DD-PBE0": 7.52}}, "definitions": "An energy of solution is that of moving one atom from its own crystal (hcp Mg, relaxed in each semilocal method on a dense mesh), or from the vacuum, to the lowest site found in a cell. Any electrons go to or from the middle of that method's gap. A real contact sets another Fermi level, and each eV higher adds the charge × 1 eV, so a negative energy needn't mean that the metal dissolves. A charge is the whole cell's, and needn't be the guest's oxidation state. Its images are corrected by Kumagai and Oba's scheme. Charges from 0 to +2 were tried. A learned potential relaxed over 100 starts in a cell, in its voids and its bonds, and at each charge r²SCAN relaxed the lowest few and some others. In cell 1 r²SCAN also started from low sites found there for Zr, Co and Zn. In cell 2 r²SCAN also started from low sites found there for Pt, Ge and Sb. In cell 3 r²SCAN also started from low sites found there for Ni, Fe and Ga. The guest replaces no atom, so a slow reaction with the film could end lower. A charge has values only if r²SCAN leaves no loose electron, hole or spin in the film in at least half of the cells, though the film's own bonds may take up or give a pair of electrons. A level under 0 or over the gap lies in a band. Two of the film's atoms count as bonded up to 0.33 Å over their covalent radii's sum, unless both are Si, Ge, B or P and they share two or more N, O or C neighbours. A bond is listed as broken or made only if their distance also changes by over 0.5 Å, and a metal's contacts with metals, Si or Ge aren't listed.", "stablest_charge_at_mid-gap": {"r²SCAN": "+2", "r²SCAN+rVV10": "+2", "PBEsol": "+2", "HSE06": "+2", "DD-PBE0": "+2"}, "mean_charge_levels_over_the_valence_edge_eV": {"r²SCAN": {"+2/0": 3.67}, "r²SCAN+rVV10": {"+2/0": 3.65}, "PBEsol": {"+2/0": 3.25}, "HSE06": {"+2/0": 4.47}, "DD-PBE0": {"+2/0": 5.39}}, "methods_agree_on": {"the_stablest_charge": true, "the_sign_from_its_crystal": true, "the_sign_from_the_free_atom": true}, "by_charge": {"0": {"mean_from_its_crystal_eV": {"r²SCAN": -0.4, "r²SCAN+rVV10": -0.54, "PBEsol": -0.39}, "mean_from_the_free_atom_eV": {"r²SCAN": -2.11, "r²SCAN+rVV10": -2.35, "PBEsol": -2.11, "HSE06": -1.7, "DD-PBE0": -1.71}, "r²SCAN_lowest_sites": {"cell 1": {"from_its_crystal_eV": -0.87, "film's_bonds_changed": {"broken": {"Hf–O": 3, "Si–O": 2}, "made": {"Hf–O": 2, "Si–O": 1}}, "neighbours_Å": "O 2.06, O 2.09, O 2.10, O 2.14, O 2.14, O 2.27", "guest's_Bader_charge_e": 1.77, "cell's_moment_μB": 0, "highest_filled_level": {"over_the_film's_valence_edge_eV": 2.46, "share_on_the_guest": 0.0}}, "cell 2": {"film's_bonds_changed": {"broken": {"Hf–O": 2, "Si–O": 1}, "made": {"Hf–O": 1}}, "neighbours_Å": "O 1.94, O 2.00, O 2.08, O 2.11, O 2.25", "guest's_Bader_charge_e": 1.77, "cell's_moment_μB": 0, "highest_filled_level": {"over_the_film's_valence_edge_eV": 1.43, "share_on_the_guest": 0.0}}, "cell 3": {"from_its_crystal_eV": -0.52, "film's_bonds_changed": {"broken": {"Hf–O": 3}, "made": {"Hf–O": 1}}, "neighbours_Å": "O 1.92, O 1.95, O 1.98, O 1.99", "guest's_Bader_charge_e": 1.76, "cell's_moment_μB": 0}}}}, "charges_with_no_value": {"+1": "In r²SCAN an electron lies in the film, away from the guest, in most or all of the cells."}, "doubts": ["Some of these results are doubtful; see the notes after them."], "notes_on_the_results": {"doubts": ["At charge 0 in cell 3, in r²SCAN, r²SCAN+rVV10 and PBEsol, an electron lies in the film, away from the guest."]}, "run_times": ["the guest's starting places, by geometry alone, 3 runs: 5 to 6 s each on 4 vCPUs (AMD EPYC 9755).", "relaxations with a learned potential, and not DFT, 18 runs (109 atoms): 8 to 18 s each on one shared H100.", "relaxations at each charge, in r²SCAN at the searches' cutoff, in our DFT code, 3 runs (109 atoms): 39 to 57 s each on one H100.", "relaxations at each charge, in r²SCAN at the searches' cutoff, in our DFT code, 6 runs (109 atoms): 272 to 545 s each on 4 vCPUs (AMD EPYC 9755).", "relaxations of the film with the guest taken out, in r²SCAN at the searches' cutoff, in our DFT code, 4 runs (108 atoms): 292 to 376 s each on 4 vCPUs (AMD EPYC 9755).", "single points in r²SCAN, with the search for lower states, in our DFT code, 2 runs (108 atoms): 93 to 96 s each on 8 vCPUs (AMD EPYC 9755).", "single points in r²SCAN, then r²SCAN+rVV10, then PBEsol, with the search for lower states, in our DFT code, 9 runs (108 to 109 atoms): 161 to 275 s each on 8 vCPUs (AMD EPYC, AMD EPYC 9755).", "single points in HSE06, then DD-PBE0, with the search for lower states, in our DFT code, 3 runs (108 atoms): 18 to 23 s each on one H200.", "single points in HSE06, then DD-PBE0, with the search for lower states, in our DFT code, 6 runs (109 atoms): 18 to 28 s each on one H100.", "the free atom in r²SCAN, in our DFT code (1 atoms): 39 s on 8 vCPUs (AMD EPYC).", "the free atom in r²SCAN+rVV10, in our DFT code (1 atoms): 51 s on 8 vCPUs (AMD EPYC).", "the free atom in PBEsol, in our DFT code (1 atoms): 7 s on 8 vCPUs (AMD EPYC).", "the free atom in HSE06, in our DFT code (1 atoms): 27 s on 8 vCPUs (AMD EPYC).", "the free atom in DD-PBE0, in our DFT code (1 atoms): 40 s on 8 vCPUs (AMD EPYC 9755).", "the guest's own crystal, relaxed in r²SCAN, in our DFT code (2 atoms): 18 s on 8 vCPUs (AMD EPYC).", "the guest's own crystal, relaxed in r²SCAN+rVV10, in our DFT code (2 atoms): 13 s on 8 vCPUs (AMD EPYC).", "the guest's own crystal, relaxed in PBEsol, in our DFT code (2 atoms): 9 s on 8 vCPUs (AMD EPYC)."]}